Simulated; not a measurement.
{"material": "ZrNi₂Si₂ on ZnO(10-10)", "family": "contacts to zinc oxide and gallium oxide", "design": {"semiconductor": "ZnO", "face": "(10-10)", "contact": "ZrNi2Si2"}, "name": "ZrNi₂Si₂ on ZnO(10-10)", "semiconductor": "ZnO", "semiconductor_face": "(10-10)", "contact": "ZrNi2Si2", "contact_structure": "relaxed from COD 1530965", "contact_space_group": "I4/mmm", "spin": "none, so any magnetic order is left out", "terminating_element": null, "segregated_element": null, "method": "Periodic cells of alternating semiconductor and contact, each with two interfaces and its own orientation of the contact, which takes the strain. The learned potential PET-MAD chose each cell's endings and arrangement. Our DFT code then relaxed all but the semiconductor's middle in r²SCAN (PAW, 480 eV). A barrier joins r²SCAN's Fermi level to the bulk's HSE06 band edges through the electrostatic potential in that middle, with spin–orbit coupling in the valence edge. It and the interface energy are means of the cell's two interfaces. The interface energy is against the bulk semiconductor and the strained contact, whose strain energy is the learned potential's, at the chemical potentials given, which are in the middle of any range that is left free, and against the pure element for any added atoms. That with no reservoir has each cell at the potentials that favour it least, of those that the two crystals allow. A relaxation has settled once its forces are under 0.12 eV/Å and the next step promises under 0.03 eV, or once they are under 0.35 eV/Å and two steps have gained under 0.03 eV.", "check_against_measurements": {"summary": "This method failed its comparison with measurements on such contacts. Against published electron barriers of 28 contacts on ZnO and β-Ga₂O₃, it was 0.57 eV off (root mean square), and 0.28 eV too low on average. The difference between two contacts was 0.75 eV off, which is worse than the 0.25 eV of predicting none, as it makes barriers vary with the metal far more than measured ones do. Compounds and interface energies are unchecked. That comparison came before the search was made to favour stoichiometric faces, and a rerun of most of its cases was still worse than predicting none. The calculated gaps of ZnO and β-Ga₂O₃ are only 2.50 and 4.19 eV, against a measured 3.35 (as quoted in Allen's thesis, University of Canterbury, 2008) and 4.88 (as quoted by Mock et al., Physical Review B 96, 245205, 2017), so hole barriers are probably too low. So these values are this method's, and aren't known to be a real contact's.", "properties": {}}, "notes": ["every interface is clean and at 0 K; the search lets the outer 3 to 4 Å of each crystal mix, which for a reactive metal can take up most or all of the contact, as that may be only 11 Å thick", "the search is short and can miss the lowest arrangement, and the barriers have no image lowering or band bending", "the k-mesh is shifted to leave out the zone's centre, so states at a band's very edge aren't sampled; a negative barrier means that the Fermi level lies in the band, and its size is rough", "VASP supplied the band edges' small steps from the k-mesh to the true extrema, and the spin–orbit shift", "in choosing the cells, any more or less O than a stoichiometric face has was priced at whichever end of the semiconductor's range of chemical potentials favours it least"], "caution": "Some of these results are doubtful; see the notes after them.", "electron_barrier_eV": -0.11, "hole_barrier_eV": 2.61, "hse06_band_gap_eV": 2.5, "interface_energy_J_per_m2": 0.03, "interface_energy_with_no_reservoir_J_per_m2": 1.73, "values_are": "means over the cells", "cells_without_a_result": 0, "barrier_standard_error_eV": 0.19, "barrier_standard_error_is": "from the 0.27 eV by which such a contact's cells usually scatter", "chemical_potentials_against_the_elements_eV": {"Zn": -1.64, "O": -1.64, "Zr": -1.41, "Ni": -0.71, "Si": -0.71}, "cells": [{"contact_face": "(110)", "contact_strains_percent": [0.8, -1.5], "area_angstrom2": 50.8, "formula": "Ni20O53Si24Zn48Zr12", "electron_barrier_eV": 0.06, "hole_barrier_eV": 2.44, "interface_energy_J_per_m2": -0.14, "rough_electron_barriers_at_the_semiconductors_upper_and_lower_faces_from_the_field_in_its_middle_eV": [-0.07, 0.19], "k_mesh": [6, 4, 1], "largest_force_eV_per_angstrom": 0.103, "relaxation_settled": true, "thickest_mixed_layer_angstrom": 0.0, "contact_atoms": 56, "contact_atoms_over_3.6_angstrom_from_the_semiconductors": 36, "structure_from_the_learned_potential": {"lattice_angstrom": [[0.0, 5.226, 0.0], [-9.716, 0.0, 0.0], [-0.043, -2.54, 38.957]], "species": ["Si", "Si", "Si", "Si", "Zr", "Zr", "Ni", "Ni", "Ni", "Ni", "Zr", "Zr", "Si", "Si", "Si", "Si", "O", "O", "O", "O", "O", "Zn", "Zn", "Zn", "Zn", "Zn", "Zn", "O", "O", "O", "O", "O", "O", "Zn", "Zn", "Zn", "Zn", "Zn", "Zn", "O", "O", "O", "O", "O", "O", "Zn", "Zn", "Zn", "Zn", "O", "Zn", "O", "Zn", "O", "Zn", "O", "Zn", "O", "Zn", "O", "Zn", "O", "Zn", "O", "Zn", "O", "Zn", "O", "Zn", "O", "Zn", "O", "Zn", "O", "Zn", "O", "Zn", "O", "Zn", "O", "Zn", "O", "Zn", "O", "Zn", "O", "Zn", "O", "Zn", "O", "Zn", "O", "Zn", "O", "Zn", "O", "Zn", "Zn", "Zn", "O", "O", "O", "O", "O", "O", "Zn", "Zn", "Zn", "Zn", "Zn", "Zn", "O", "O", "O", "O", "O", "O", "Si", "Si", "Si", "Si", "Zr", "Zr", "Ni", "Ni", "Ni", "Ni", "Zr", "Zr", "Si", "Si", "Si", "Si", "Ni", "Ni", "Ni", "Ni", "Zr", "Zr", "Si", "Si", "Si", "Si", "Ni", "Ni", "Ni", "Ni", "Zr", "Zr", "Si", "Si", "Si", "Si", "Ni", "Ni", "Ni", "Ni"], "cartesian_positions_angstrom": [[-8.506, 3.085, -16.908], [-1.144, 3.089, -16.898], [-5.964, 0.47, -16.808], [-3.632, 0.463, -16.807], [-4.797, 3.076, -16.798], [-9.695, 0.48, -16.816], [-7.306, 4.42, -15.454], [-7.297, 1.753, -15.44], [-2.332, 1.754, -15.422], [-2.328, 4.407, -15.404], [-9.683, 3.103, -14.427], [-4.77, 0.449, -14.146], [-6.122, 3.109, -14.16], [-3.538, 3.089, -14.048], [-8.376, 0.447, -13.916], [-1.257, 0.453, -13.907], [-6.365, 3.14, -12.536], [-0.06, 3.129, -12.508], [-1.609, 0.619, -12.293], [-8.104, 0.567, -12.281], [-4.814, 0.565, -12.194], [-1.919, 2.604, -12.015], [-4.573, 2.53, -11.884], [-8.052, 2.485, -11.829], [-1.612, 5.17, -10.38], [-8.097, 5.149, -10.347], [-4.86, 5.155, -10.311], [-1.687, 3.202, -10.2], [-4.808, 3.188, -10.119], [-8.09, 3.21, -10.073], [-0.007, 0.585, -9.436], [-6.484, 0.576, -9.409], [-3.219, 0.566, -9.4], [-0.053, 2.562, -9.288], [-6.446, 2.546, -9.229], [-3.217, 2.526, -9.174], [-9.718, 5.209, -7.516], [-6.483, 5.205, -7.488], [-3.233, 5.201, -7.481], [-0.015, 3.228, -7.456], [-6.47, 3.229, -7.415], [-3.233, 3.229, -7.385], [-8.106, 0.618, -6.574], [-4.858, 0.612, -6.567], [-1.611, 0.614, -6.566], [-8.11, 2.601, -6.519], [-4.864, 2.59, -6.482], [-1.602, 2.591, -6.485], [-4.859, 0.01, -4.668], [-4.858, 3.257, -4.652], [-1.618, 0.01, -4.669], [-1.618, 3.256, -4.654], [-8.098, 0.01, -4.675], [-8.099, 3.252, -4.673], [-6.478, 2.62, -3.74], [-6.478, 0.64, -3.74], [-3.239, 2.62, -3.74], [-3.239, 0.64, -3.74], [0.0, 2.62, -3.74], [0.0, 0.64, -3.74], [-3.239, 0.008, -1.87], [-3.239, 3.253, -1.87], [0.0, 0.008, -1.87], [0.0, 3.253, -1.87], [-6.478, 0.008, -1.87], [-6.478, 3.253, -1.87], [-4.858, 2.62, -0.935], [-4.858, 0.64, -0.935], [-1.619, 2.62, -0.935], [-1.619, 0.64, -0.935], [-8.097, 2.62, -0.935], [-8.097, 0.64, -0.935], [-1.619, 0.008, 0.935], [-1.619, 3.253, 0.935], [-8.097, 0.008, 0.935], [-8.097, 3.253, 0.935], [-4.858, 0.008, 0.935], [-4.858, 3.253, 0.935], [-3.239, 2.62, 1.87], [-3.239, 0.64, 1.87], [0.0, 2.62, 1.87], [0.0, 0.64, 1.87], [-6.478, 2.62, 1.87], [-6.478, 0.64, 1.87], [0.0, 0.008, 3.74], [0.0, 3.253, 3.74], [-6.478, 0.008, 3.74], [-6.478, 3.253, 3.74], [-3.239, 0.008, 3.74], [-3.239, 3.253, 3.74], [-1.621, 2.636, 4.692], [-1.622, 0.66, 4.618], [-8.095, 2.636, 4.693], [-8.095, 0.66, 4.618], [-4.858, 2.634, 4.699], [-4.858, 0.652, 4.647], [-1.64, 5.176, 6.41], [-8.075, 5.175, 6.41], [-4.857, 5.192, 6.458], [-4.857, 3.221, 6.645], [-8.083, 3.212, 6.639], [-1.631, 3.213, 6.639], [0.001, 0.628, 7.238], [-3.228, 0.626, 7.33], [-6.486, 0.626, 7.33], [-9.716, 2.556, 7.572], [-3.245, 2.575, 7.604], [-6.469, 2.574, 7.605], [-9.711, 5.036, 8.936], [-3.184, 5.138, 9.094], [-6.526, 5.138, 9.094], [0.001, 3.192, 9.497], [-3.267, 3.228, 9.558], [-6.441, 3.228, 9.558], [-4.856, 0.593, 9.807], [-8.174, 0.621, 9.83], [-1.534, 0.616, 9.833], [-3.552, 3.125, 11.204], [-6.163, 3.124, 11.205], [-8.43, 0.561, 11.458], [-1.284, 0.558, 11.461], [0.001, 3.139, 11.476], [-4.856, 0.556, 11.737], [-7.233, 4.438, 12.734], [-2.483, 4.437, 12.738], [-2.483, 1.874, 12.753], [-7.231, 1.873, 12.753], [-4.856, 3.162, 14.132], [0.003, 0.545, 14.161], [-8.55, 3.16, 14.127], [-1.165, 3.159, 14.127], [-3.682, 0.544, 14.217], [-6.036, 0.543, 14.216], [-7.311, 4.455, 15.473], [-2.404, 1.861, 15.472], [-7.31, 1.86, 15.473], [-2.404, 4.454, 15.472], [-4.858, 0.545, 16.837], [0.003, 3.158, 16.819], [-8.556, 0.544, 16.811], [-3.7, 3.157, 16.796], [-1.158, 0.544, 16.807], [-6.021, 3.158, 16.801], [-7.287, 1.853, 18.143], [-2.43, 4.462, 18.135], [-7.285, 4.462, 18.144], [-2.428, 1.852, 18.134], [-4.854, 3.157, 19.457], [-0.001, 0.546, 19.435], [-8.556, 3.158, 19.484], [-3.702, 0.543, 19.467], [-1.162, 3.158, 19.474], [-6.017, 0.545, 19.475], [-7.258, 4.453, 20.81], [-2.453, 1.859, 20.794], [-7.256, 1.862, 20.808], [-2.452, 4.454, 20.8]]}, "structure_relaxed_in_r2scan": {"lattice_angstrom": [[0.0, 5.226, 0.0], [-9.716, 0.0, 0.0], [-0.043, -2.549, 38.934]], "species": ["Si", "Si", "Si", "Si", "Zr", "Zr", "Ni", "Ni", "Ni", "Ni", "Zr", "Zr", "Si", "Si", "Si", "Si", "O", "O", "O", "O", "O", "Zn", "Zn", "Zn", "Zn", "Zn", "Zn", "O", "O", "O", "O", "O", "O", "Zn", "Zn", "Zn", "Zn", "Zn", "Zn", "O", "O", "O", "O", "O", "O", "Zn", "Zn", "Zn", "Zn", "O", "Zn", "O", "Zn", "O", "Zn", "O", "Zn", "O", "Zn", "O", "Zn", "O", "Zn", "O", "Zn", "O", "Zn", "O", "Zn", "O", "Zn", "O", "Zn", "O", "Zn", "O", "Zn", "O", "Zn", "O", "Zn", "O", "Zn", "O", "Zn", "O", "Zn", "O", "Zn", "O", "Zn", "O", "Zn", "O", "Zn", "O", "Zn", "Zn", "Zn", "O", "O", "O", "O", "O", "O", "Zn", "Zn", "Zn", "Zn", "Zn", "Zn", "O", "O", "O", "O", "O", "O", "Si", "Si", "Si", "Si", "Zr", "Zr", "Ni", "Ni", "Ni", "Ni", "Zr", "Zr", "Si", "Si", "Si", "Si", "Ni", "Ni", "Ni", "Ni", "Zr", "Zr", "Si", "Si", "Si", "Si", "Ni", "Ni", "Ni", "Ni", "Zr", "Zr", "Si", "Si", "Si", "Si", "Ni", "Ni", "Ni", "Ni"], "cartesian_positions_angstrom": [[-8.503, 3.096, -16.88], [-1.139, 3.099, -16.878], [-5.96, 0.483, -16.795], [-3.621, 0.476, -16.797], [-4.786, 3.084, -16.79], [-9.697, 0.491, -16.867], [-7.301, 4.439, -15.44], [-7.296, 1.764, -15.431], [-2.317, 1.76, -15.414], [-2.314, 4.432, -15.395], [-9.687, 3.124, -14.397], [-4.764, 0.471, -14.132], [-6.151, 3.123, -14.13], [-3.538, 3.106, -14.08], [-8.382, 0.465, -13.9], [-1.224, 0.473, -13.893], [-6.384, 3.154, -12.505], [-0.068, 3.168, -12.469], [-1.613, 0.637, -12.275], [-8.082, 0.581, -12.259], [-4.808, 0.586, -12.174], [-1.932, 2.61, -12.048], [-4.566, 2.562, -11.916], [-8.066, 2.496, -11.832], [-1.609, 5.169, -10.409], [-8.1, 5.145, -10.373], [-4.858, 5.163, -10.33], [-1.7, 3.205, -10.207], [-4.806, 3.198, -10.122], [-8.092, 3.213, -10.057], [-0.008, 0.584, -9.432], [-6.487, 0.575, -9.402], [-3.214, 0.568, -9.391], [-0.063, 2.562, -9.312], [-6.443, 2.546, -9.251], [-3.222, 2.529, -9.186], [-9.719, 5.205, -7.534], [-6.484, 5.2, -7.506], [-3.231, 5.198, -7.498], [-0.019, 3.226, -7.457], [-6.469, 3.226, -7.414], [-3.235, 3.228, -7.378], [-8.107, 0.616, -6.574], [-4.859, 0.611, -6.566], [-1.61, 0.613, -6.563], [-8.112, 2.6, -6.533], [-4.865, 2.589, -6.489], [-1.603, 2.59, -6.492], [-4.858, 0.008, -4.679], [-4.859, 3.256, -4.646], [-1.618, 0.008, -4.679], [-1.618, 3.256, -4.649], [-8.098, 0.007, -4.687], [-8.099, 3.25, -4.671], [-6.478, 2.62, -3.74], [-6.478, 0.64, -3.74], [-3.239, 2.62, -3.74], [-3.239, 0.64, -3.74], [0.0, 2.62, -3.74], [0.0, 0.64, -3.74], [-3.239, 0.008, -1.87], [-3.239, 3.253, -1.87], [0.0, 0.008, -1.87], [0.0, 3.253, -1.87], [-6.478, 0.008, -1.87], [-6.478, 3.253, -1.87], [-4.858, 2.62, -0.935], [-4.858, 0.64, -0.935], [-1.619, 2.62, -0.935], [-1.619, 0.64, -0.935], [-8.097, 2.62, -0.935], [-8.097, 0.64, -0.935], [-1.619, 0.008, 0.935], [-1.619, 3.253, 0.935], [-8.097, 0.008, 0.935], [-8.097, 3.253, 0.935], [-4.858, 0.008, 0.935], [-4.858, 3.253, 0.935], [-3.239, 2.62, 1.87], [-3.239, 0.64, 1.87], [0.0, 2.62, 1.87], [0.0, 0.64, 1.87], [-6.478, 2.62, 1.87], [-6.478, 0.64, 1.87], [0.0, 0.008, 3.74], [0.0, 3.253, 3.74], [-6.478, 0.008, 3.74], [-6.478, 3.253, 3.74], [-3.239, 0.008, 3.74], [-3.239, 3.253, 3.74], [-1.621, 2.633, 4.712], [-1.622, 0.662, 4.609], [-8.095, 2.633, 4.712], [-8.094, 0.662, 4.609], [-4.858, 2.631, 4.719], [-4.858, 0.652, 4.643], [-1.639, 5.18, 6.415], [-8.076, 5.18, 6.415], [-4.858, 5.196, 6.474], [-4.857, 3.221, 6.642], [-8.083, 3.218, 6.636], [-1.632, 3.217, 6.636], [0.001, 0.642, 7.228], [-3.223, 0.633, 7.323], [-6.492, 0.633, 7.322], [-9.716, 2.562, 7.604], [-3.248, 2.573, 7.634], [-6.467, 2.573, 7.633], [-9.715, 5.05, 8.936], [-3.188, 5.153, 9.108], [-6.526, 5.153, 9.107], [0.001, 3.207, 9.492], [-3.243, 3.243, 9.538], [-6.469, 3.244, 9.537], [-4.857, 0.636, 9.773], [-8.182, 0.619, 9.829], [-1.532, 0.618, 9.829], [-3.569, 3.134, 11.185], [-6.144, 3.134, 11.184], [-8.376, 0.56, 11.465], [-1.339, 0.561, 11.465], [0.002, 3.136, 11.477], [-4.858, 0.569, 11.714], [-7.208, 4.429, 12.736], [-2.505, 4.429, 12.737], [-2.506, 1.89, 12.752], [-7.208, 1.89, 12.751], [-4.86, 3.162, 14.222], [0.006, 0.547, 14.126], [-8.544, 3.163, 14.12], [-1.165, 3.163, 14.119], [-3.686, 0.543, 14.202], [-6.031, 0.544, 14.204], [-7.306, 4.455, 15.456], [-2.407, 1.863, 15.448], [-7.306, 1.863, 15.453], [-2.407, 4.455, 15.451], [-4.859, 0.546, 16.85], [0.004, 3.159, 16.812], [-8.547, 0.547, 16.794], [-3.69, 3.158, 16.801], [-1.161, 0.546, 16.785], [-6.03, 3.158, 16.811], [-7.289, 1.85, 18.14], [-2.429, 4.469, 18.122], [-7.288, 4.468, 18.14], [-2.428, 1.848, 18.12], [-4.853, 3.158, 19.448], [-0.004, 0.547, 19.41], [-8.549, 3.159, 19.467], [-3.693, 0.545, 19.463], [-1.17, 3.159, 19.45], [-6.021, 0.546, 19.479], [-7.265, 4.453, 20.815], [-2.444, 1.859, 20.792], [-7.264, 1.866, 20.815], [-2.444, 4.457, 20.797]]}}, {"contact_face": "(110)", "contact_strains_percent": [5.0, -5.4], "area_angstrom2": 50.8, "formula": "Ni20O48Si24Zn45Zr13", "electron_barrier_eV": -0.28, "hole_barrier_eV": 2.78, "interface_energy_J_per_m2": 0.2, "rough_electron_barriers_at_the_semiconductors_upper_and_lower_faces_from_the_field_in_its_middle_eV": [-0.19, -0.37], "k_mesh": [6, 4, 1], "largest_force_eV_per_angstrom": 0.027, "relaxation_settled": true, "thickest_mixed_layer_angstrom": 0.1, "contact_atoms": 57, "contact_atoms_over_3.6_angstrom_from_the_semiconductors": 38, "structure_from_the_learned_potential": {"lattice_angstrom": [[0.0, 5.226, 0.0], [-9.716, 0.0, 0.0], [2.363, 1.172, 37.865]], "species": ["Si", "Si", "Zr", "Zr", "Si", "Si", "Ni", "Ni", "Ni", "Ni", "Zr", "Zr", "Si", "Si", "Si", "Si", "Zn", "O", "O", "O", "Zn", "Zn", "O", "Zn", "Zn", "Zn", "O", "O", "O", "O", "O", "Zn", "Zn", "Zn", "O", "O", "O", "Zn", "Zn", "Zn", "Zn", "O", "Zn", "O", "Zn", "O", "Zn", "O", "Zn", "O", "Zn", "O", "Zn", "O", "Zn", "O", "Zn", "O", "Zn", "O", "Zn", "O", "Zn", "O", "Zn", "O", "Zn", "O", "Zn", "O", "Zn", "O", "Zn", "O", "Zn", "O", "Zn", "O", "Zn", "O", "Zn", "O", "Zn", "O", "Zn", "O", "Zn", "O", "Zn", "Zn", "Zn", "O", "O", "O", "Zn", "Zn", "O", "O", "O", "Zn", "O", "O", "Zn", "Zn", "Zn", "O", "Zr", "O", "O", "O", "Zr", "Si", "Si", "Si", "Si", "Zr", "Ni", "Ni", "Ni", "Ni", "Si", "Si", "Si", "Zr", "Si", "Zr", "Ni", "Ni", "Ni", "Ni", "Zr", "Zr", "Si", "Si", "Si", "Si", "Ni", "Ni", "Ni", "Ni", "Zr", "Zr", "Si", "Si", "Si", "Si", "Ni", "Ni", "Ni", "Ni"], "cartesian_positions_angstrom": [[-7.091, 4.656, -15.07], [-5.875, 1.438, -15.072], [-8.926, 1.72, -15.054], [-4.048, 4.344, -15.043], [-1.061, 4.077, -14.96], [-2.181, 1.968, -14.959], [-4.069, 1.804, -13.687], [-8.893, 4.286, -13.682], [-6.488, 3.051, -13.507], [-1.596, 0.398, -13.23], [-6.48, 0.451, -12.658], [-1.603, 3.009, -12.426], [-3.647, 0.082, -12.373], [-9.286, 0.802, -12.335], [-4.758, 3.236, -12.121], [-8.21, 2.857, -12.102], [-1.63, 0.113, -10.498], [-4.841, 3.051, -10.395], [-8.122, 3.228, -10.39], [-1.612, 3.241, -10.359], [-8.173, 0.09, -10.269], [-4.808, 0.106, -10.231], [-6.485, 0.568, -9.337], [-6.496, 2.569, -9.362], [-0.044, 2.566, -9.327], [-3.186, 2.573, -9.325], [-3.173, 0.597, -9.282], [-0.083, 0.592, -9.278], [-6.48, 3.204, -7.54], [-9.714, 3.214, -7.505], [-3.239, 3.217, -7.504], [-6.482, 5.18, -7.412], [-3.217, 5.195, -7.406], [-0.024, 5.192, -7.406], [-4.861, 0.609, -6.548], [-8.099, 0.608, -6.545], [-1.621, 0.623, -6.502], [-4.861, 2.589, -6.541], [-8.096, 2.588, -6.537], [-1.619, 2.596, -6.522], [-4.858, -0.001, -4.643], [-4.859, 3.242, -4.703], [-1.62, -0.005, -4.621], [-1.619, 3.245, -4.686], [-8.098, -0.001, -4.641], [-8.095, 3.243, -4.701], [-6.478, 2.62, -3.74], [-6.478, 0.64, -3.74], [-3.239, 2.62, -3.74], [-3.239, 0.64, -3.74], [0.0, 2.62, -3.74], [0.0, 0.64, -3.74], [-3.239, 0.008, -1.87], [-3.239, 3.253, -1.87], [0.0, 0.008, -1.87], [0.0, 3.253, -1.87], [-6.478, 0.008, -1.87], [-6.478, 3.253, -1.87], [-4.858, 2.62, -0.935], [-4.858, 0.64, -0.935], [-1.619, 2.62, -0.935], [-1.619, 0.64, -0.935], [-8.097, 2.62, -0.935], [-8.097, 0.64, -0.935], [-1.619, 0.008, 0.935], [-1.619, 3.253, 0.935], [-8.097, 0.008, 0.935], [-8.097, 3.253, 0.935], [-4.858, 0.008, 0.935], [-4.858, 3.253, 0.935], [-3.239, 2.62, 1.87], [-3.239, 0.64, 1.87], [0.0, 2.62, 1.87], [0.0, 0.64, 1.87], [-6.478, 2.62, 1.87], [-6.478, 0.64, 1.87], [0.0, 0.008, 3.74], [0.0, 3.253, 3.74], [-6.478, 0.008, 3.74], [-6.478, 3.253, 3.74], [-3.239, 0.008, 3.74], [-3.239, 3.253, 3.74], [-1.621, 2.592, 4.574], [-1.62, 0.632, 4.645], [-8.076, 2.628, 4.68], [-8.091, 0.641, 4.692], [-4.878, 2.632, 4.696], [-4.865, 0.64, 4.706], [-1.626, 5.199, 6.472], [-8.021, 5.209, 6.522], [-4.93, 5.211, 6.542], [-1.624, 3.232, 6.436], [-7.969, 3.229, 6.607], [-4.973, 3.228, 6.635], [-9.684, 2.596, 7.25], [-3.262, 2.594, 7.289], [-9.706, 0.632, 7.367], [-3.248, 0.628, 7.401], [-6.483, 0.6, 7.636], [-6.485, 2.589, 7.807], [-0.078, 3.279, 9.075], [-3.057, 3.28, 9.115], [-9.6, 5.194, 9.158], [-3.318, 5.193, 9.195], [-6.502, 5.066, 9.417], [-6.508, 3.135, 9.861], [-1.56, 2.635, 10.165], [-1.584, 0.586, 10.199], [-4.829, 0.367, 10.295], [-8.149, 0.514, 10.3], [-6.545, 2.937, 11.858], [-8.302, 0.11, 11.913], [-4.728, 0.618, 11.936], [-9.492, 3.361, 12.215], [-3.533, 2.616, 12.209], [-1.707, 0.22, 12.356], [-6.53, 0.325, 13.213], [-1.643, 2.861, 13.419], [-8.946, 1.584, 13.434], [-4.176, 4.308, 13.456], [-5.989, 3.922, 14.731], [-7.13, 1.912, 14.736], [-1.037, 1.22, 14.838], [-4.124, 1.613, 14.836], [-2.354, 4.507, 14.849], [-8.969, 4.212, 14.858], [-4.189, 4.208, 16.091], [-8.927, 1.597, 16.09], [-1.68, 2.873, 16.173], [-6.554, 0.302, 16.159], [-6.551, 2.908, 17.459], [-1.7, 0.278, 17.496], [-3.5, 2.579, 17.471], [-8.35, 5.174, 17.483], [-4.746, 0.637, 17.476], [-9.594, 3.235, 17.479], [-6.546, 0.29, 18.788], [-1.691, 2.9, 18.787], [-4.122, 4.215, 18.841], [-8.977, 1.59, 18.833], [-8.98, 4.202, 20.175], [-4.121, 1.6, 20.14], [-5.944, 3.882, 20.16], [-1.077, 1.257, 20.145], [-7.162, 1.931, 20.142], [-2.3, 4.529, 20.169], [-8.975, 1.583, 21.418], [-4.126, 4.216, 21.432], [-6.596, 0.29, 21.565], [-1.64, 2.892, 21.569]]}, "structure_relaxed_in_r2scan": {"lattice_angstrom": [[0.0, 5.226, 0.0], [-9.716, 0.0, 0.0], [2.362, 1.173, 37.886]], "species": ["Si", "Si", "Zr", "Zr", "Si", "Si", "Ni", "Ni", "Ni", "Ni", "Zr", "Zr", "Si", "Si", "Si", "Si", "Zn", "O", "O", "O", "Zn", "Zn", "O", "Zn", "Zn", "Zn", "O", "O", "O", "O", "O", "Zn", "Zn", "Zn", "O", "O", "O", "Zn", "Zn", "Zn", "Zn", "O", "Zn", "O", "Zn", "O", "Zn", "O", "Zn", "O", "Zn", "O", "Zn", "O", "Zn", "O", "Zn", "O", "Zn", "O", "Zn", "O", "Zn", "O", "Zn", "O", "Zn", "O", "Zn", "O", "Zn", "O", "Zn", "O", "Zn", "O", "Zn", "O", "Zn", "O", "Zn", "O", "Zn", "O", "Zn", "O", "Zn", "O", "Zn", "Zn", "Zn", "O", "O", "O", "Zn", "Zn", "O", "O", "O", "Zn", "O", "O", "Zn", "Zn", "Zn", "O", "Zr", "O", "O", "O", "Zr", "Si", "Si", "Si", "Si", "Zr", "Ni", "Ni", "Ni", "Ni", "Si", "Si", "Si", "Zr", "Si", "Zr", "Ni", "Ni", "Ni", "Ni", "Zr", "Zr", "Si", "Si", "Si", "Si", "Ni", "Ni", "Ni", "Ni", "Zr", "Zr", "Si", "Si", "Si", "Si", "Ni", "Ni", "Ni", "Ni"], "cartesian_positions_angstrom": [[-7.085, 4.653, -15.06], [-5.885, 1.468, -15.058], [-8.916, 1.743, -15.07], [-4.047, 4.347, -15.056], [-1.058, 4.082, -14.963], [-2.182, 1.976, -14.962], [-4.062, 1.809, -13.676], [-8.904, 4.308, -13.68], [-6.489, 3.07, -13.464], [-1.59, 0.41, -13.23], [-6.479, 0.461, -12.655], [-1.607, 3.018, -12.436], [-3.641, 0.076, -12.389], [-9.285, 0.829, -12.344], [-4.748, 3.233, -12.107], [-8.23, 2.885, -12.098], [-1.63, 0.137, -10.536], [-4.839, 3.084, -10.373], [-8.126, 3.243, -10.379], [-1.61, 3.249, -10.354], [-8.187, 0.113, -10.274], [-4.786, 0.117, -10.238], [-6.482, 0.584, -9.352], [-6.5, 2.579, -9.389], [-0.043, 2.581, -9.335], [-3.183, 2.597, -9.33], [-3.154, 0.627, -9.283], [-0.098, 0.611, -9.281], [-6.481, 3.209, -7.548], [-9.715, 3.221, -7.498], [-3.238, 3.23, -7.495], [-6.48, 5.192, -7.448], [-3.212, 5.211, -7.429], [-0.028, 5.201, -7.43], [-4.862, 0.615, -6.549], [-8.097, 0.611, -6.547], [-1.619, 0.629, -6.495], [-4.864, 2.594, -6.551], [-8.093, 2.59, -6.547], [-1.618, 2.599, -6.527], [-4.858, 0.002, -4.66], [-4.86, 3.244, -4.698], [-1.619, -0.004, -4.634], [-1.619, 3.246, -4.678], [-8.097, 0.001, -4.659], [-8.095, 3.244, -4.696], [-6.478, 2.62, -3.74], [-6.478, 0.64, -3.74], [-3.239, 2.62, -3.74], [-3.239, 0.64, -3.74], [0.0, 2.62, -3.74], [0.0, 0.64, -3.74], [-3.239, 0.008, -1.87], [-3.239, 3.253, -1.87], [0.0, 0.008, -1.87], [0.0, 3.253, -1.87], [-6.478, 0.008, -1.87], [-6.478, 3.253, -1.87], [-4.858, 2.62, -0.935], [-4.858, 0.64, -0.935], [-1.619, 2.62, -0.935], [-1.619, 0.64, -0.935], [-8.097, 2.62, -0.935], [-8.097, 0.64, -0.935], [-1.619, 0.008, 0.935], [-1.619, 3.253, 0.935], [-8.097, 0.008, 0.935], [-8.097, 3.253, 0.935], [-4.858, 0.008, 0.935], [-4.858, 3.253, 0.935], [-3.239, 2.62, 1.87], [-3.239, 0.64, 1.87], [0.0, 2.62, 1.87], [0.0, 0.64, 1.87], [-6.478, 2.62, 1.87], [-6.478, 0.64, 1.87], [0.0, 0.008, 3.74], [0.0, 3.253, 3.74], [-6.478, 0.008, 3.74], [-6.478, 3.253, 3.74], [-3.239, 0.008, 3.74], [-3.239, 3.253, 3.74], [-1.62, 2.59, 4.588], [-1.621, 0.628, 4.641], [-8.074, 2.626, 4.697], [-8.09, 0.639, 4.687], [-4.88, 2.63, 4.712], [-4.865, 0.638, 4.7], [-1.626, 5.187, 6.481], [-8.024, 5.202, 6.532], [-4.929, 5.207, 6.551], [-1.623, 3.227, 6.433], [-7.968, 3.223, 6.605], [-4.974, 3.223, 6.633], [-9.683, 2.583, 7.268], [-3.264, 2.587, 7.307], [-9.708, 0.618, 7.369], [-3.247, 0.621, 7.4], [-6.485, 0.602, 7.625], [-6.488, 2.587, 7.845], [-0.07, 3.263, 9.077], [-3.028, 3.281, 9.108], [-9.604, 5.176, 9.172], [-3.314, 5.186, 9.209], [-6.506, 5.081, 9.427], [-6.5, 3.14, 9.835], [-1.551, 2.636, 10.199], [-1.583, 0.589, 10.19], [-4.832, 0.377, 10.275], [-8.149, 0.535, 10.278], [-6.551, 2.954, 11.845], [-8.261, 0.117, 11.894], [-4.744, 0.669, 11.914], [-9.463, 3.377, 12.224], [-3.524, 2.645, 12.22], [-1.72, 0.21, 12.352], [-6.515, 0.354, 13.222], [-1.618, 2.862, 13.397], [-8.959, 1.569, 13.4], [-4.192, 4.355, 13.427], [-5.982, 3.932, 14.725], [-7.155, 1.933, 14.725], [-1.055, 1.233, 14.83], [-4.095, 1.632, 14.847], [-2.349, 4.498, 14.842], [-8.997, 4.216, 14.872], [-4.193, 4.211, 16.087], [-8.938, 1.609, 16.084], [-1.673, 2.878, 16.19], [-6.56, 0.323, 16.138], [-6.557, 2.927, 17.49], [-1.693, 0.283, 17.515], [-3.5, 2.59, 17.483], [-8.349, 5.187, 17.48], [-4.754, 0.646, 17.468], [-9.587, 3.235, 17.496], [-6.546, 0.317, 18.785], [-1.691, 2.896, 18.796], [-4.128, 4.232, 18.841], [-8.973, 1.591, 18.851], [-8.973, 4.214, 20.182], [-4.122, 1.612, 20.165], [-5.954, 3.912, 20.169], [-1.075, 1.258, 20.164], [-7.159, 1.944, 20.162], [-2.302, 4.525, 20.18], [-8.974, 1.594, 21.438], [-4.132, 4.23, 21.424], [-6.598, 0.312, 21.592], [-1.642, 2.891, 21.589]]}}], "notes_on_the_results": {"notes": ["in cell 1 the two interfaces together hold much more O than the semiconductor's formula gives, as the search could add and remove atoms; a real contact with less O to draw on could have another barrier", "at electron barriers under 0.37 eV the Fermi level is inside r²SCAN's own conduction band, whose electrons may hold the barrier up", "a negative interface energy may mean that the two crystals gain by reacting, or may come from where a free chemical potential was put in its range. The barrier is that of the arrangements found, and another search could give a different one", "the search could add or remove atoms at the chemical potentials given, as if from a reservoir, and the interface energy includes what that gained; had the two crystals been their only source, with pure elements left over, the same cells would give 1.73 J/m², or less if those elements reacted in turn"]}, "run_times": ["structure search with the learned potential PET-MAD, 2 runs (150 to 157 atoms): 522 to 581 s each on 16 vCPUs (AMD EPYC).", "r²SCAN relaxation in our DFT code, 2 runs (150 to 157 atoms): 181 to 303 s each on 16 vCPUs (AMD EPYC, Intel Xeon).", "r²SCAN single point in our DFT code (157 atoms): 1,857 s on 16 vCPUs (Intel Xeon).", "r²SCAN single point in our DFT code (150 atoms): 500 s on 16 vCPUs (Intel Xeon)."]}